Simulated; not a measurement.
{"material": "amorphous Ga₀.₇Mg₀.₃O₁.₁₆N₀.₁₃ on Si", "family": "amorphous insulators on silicon, germanium and other cubic channels", "design": {"channel": "Si", "host": "Ga", "guest": "Mg", "share": 0.3, "nitrogen": 0.1}, "what": "one periodic stack of amorphous Ga₀.₇Mg₀.₃O₁.₁₆N₀.₁₃ and Si(001), with two interfaces", "formula": "Ga44Mg19N10O86Si88", "method": "A stack is periodic, with two abrupt interfaces on Si(001), and has no native oxide, interlayer, hydrogen or fixed charge. The insulator has just enough extra anions to take the electrons of the faces' cut bonds. The insulator was melted and quenched between the faces by the learned potential PET-MAD, with every mass set to 25 u, under restraints that keep the channel whole, its back bonds free of anions, the anions apart and the film unpolarised. Then r²SCAN relaxed it for up to about eight steps at one k-point, with the channel's inner planes held, and lined up the two sides by the potentials at their atoms. The insulator's edges are medians over 6 cells of the glass alone, which PET-MAD quenched and r²SCAN relaxed. They are from PBE0 with 1/ε∞ of exact exchange, in one snapshot of PET-MAD's zero-point and 300 K vibrations. The channel's edges are HSE06's at r²SCAN's lattice, with the valence edge raised as spin–orbit coupling raises r²SCAN's. The code is our DFT code, but for the channel's lattice and spin–orbit shift and the glass's ε∞, which are VASP's.", "check_against_measurements": {"summary": "This method failed its check, against internal photoemission from one group on 12 channels and photoemission from seven groups on silicon. Between channels, a change in the insulator's conduction edge over the channel's valence edge was 0.68 eV off (root mean square), where 0.5 was allowed and predicting no change gives 0.70. A change of insulator was 0.69 eV off for electrons, against 0.64, and 0.87 for holes, against 0.92. Without silica, both were about twice as far off as predicting no change. Against internal photoemission, the conduction edges of insulators other than silica lay 0.5 eV too low on silicon, on average, and 0.5 eV too high on germanium. Barriers for holes were 0.7 eV too high on average, and Al₂O₃'s and HfO₂'s on silicon 0.9 to 2.3 eV too high. Nine of the alloy channels weren't compared, SiGe among them. The channel's gap, which the barrier for electrons subtracts, is unchecked, as are the density, the permittivity and the bonds.", "properties": {}}, "caveats": ["The potential feels no long-range field, and it sets where the ions near the interface end up, and so the interface's dipole. Melting eight pairs again in r²SCAN moved their mean barriers by up to 0.7 eV, and the standard errors leave that out.", "A stack has a gap if r²SCAN gives it over 0.3 eV at its one k-point. The others are averaged in, and the mean is unsound if they are the majority.", "By our own rule, a cell is partly crystallised if its cations' strongest Bragg peak is over half a perfect crystal's. Glassy ones have 0.15 to 0.4 of it, and some lie between.", "The hybrid's gaps of these glasses can miss those of real films by about 2 eV either way. Silica's is 9.9 eV against a measured 8.9 (Afanas'ev and Stesmans, 2000)."], "this_stack": {"electron_barrier_ev": -0.514, "hole_barrier_ev": 3.967, "r2scan_gap_at_one_k_point_ev": 0.004}, "mean_of_all_stacks": {"electron_barrier_ev": -0.106, "hole_barrier_ev": 3.561, "percent_with_a_gap": 50.0}, "partly_crystallised": false, "strongest_bragg_peak_of_the_cations": 0.187, "mean_atom_of_the_channel_faces": {"bonds_to_insulator_anions": 2.062, "bonds_to_insulator_cations": 0.25, "bonds_along_the_face": 0.0, "share_with_under_four_bonds": 0.0}, "largest_force_left_ev_angstrom": 0.112, "quench_ps": 14.4, "structure_from_learned_potential": {"lattice_angstrom": [[10.88, 0.0, 0.0], [0.0, 10.88, 0.0], [0.0, 0.0, 33.047]], "sites_fractional": [["Si", 0.018, 0.0149, 0.4107], ["Si", 0.2308, 0.2159, 0.4119], ["Si", 0.9729, 0.4723, 0.4157], ["Si", 0.2835, 0.7604, 0.4125], ["Si", 0.4743, 0.9891, 0.4173], ["Si", 0.7702, 0.2679, 0.4112], ["Si", 0.52, 0.5232, 0.4071], ["Si", 0.7287, 0.7271, 0.4194], ["Si", 0.1245, 0.3729, 0.3742], ["Si", 0.3748, 0.1193, 0.3696], ["Si", 0.1273, 0.8649, 0.3733], ["Si", 0.3823, 0.6305, 0.3664], ["Si", 0.6291, 0.3752, 0.3698], ["Si", 0.8824, 0.1306, 0.369], ["Si", 0.6285, 0.8808, 0.3767], ["Si", 0.8724, 0.6232, 0.3746], ["Si", 0.0058, 0.2541, 0.3286], ["Si", 0.2465, 0.9949, 0.3297], ["Si", 0.9975, 0.7471, 0.3316], ["Si", 0.2493, 0.4991, 0.3307], ["Si", 0.4996, 0.2499, 0.33], ["Si", 0.7507, 0.0009, 0.3315], ["Si", 0.5088, 0.76, 0.3294], ["Si", 0.7531, 0.5017, 0.3296], ["Si", 0.125, 0.125, 0.2881], ["Si", 0.375, 0.375, 0.2881], ["Si", 0.125, 0.625, 0.2881], ["Si", 0.375, 0.875, 0.2881], ["Si", 0.625, 0.125, 0.2881], ["Si", 0.875, 0.375, 0.2881], ["Si", 0.625, 0.625, 0.2881], ["Si", 0.875, 0.875, 0.2881], ["Si", 0.0, 0.0, 0.2469], ["Si", 0.25, 0.25, 0.2469], ["Si", 0.0, 0.5, 0.2469], ["Si", 0.25, 0.75, 0.2469], ["Si", 0.5, 0.0, 0.2469], ["Si", 0.75, 0.25, 0.2469], ["Si", 0.5, 0.5, 0.2469], ["Si", 0.75, 0.75, 0.2469], ["Si", 0.125, 0.375, 0.2058], ["Si", 0.375, 0.125, 0.2058], ["Si", 0.125, 0.875, 0.2058], ["Si", 0.375, 0.625, 0.2058], ["Si", 0.625, 0.375, 0.2058], ["Si", 0.875, 0.125, 0.2058], ["Si", 0.625, 0.875, 0.2058], ["Si", 0.875, 0.625, 0.2058], ["Si", 0.0, 0.25, 0.1646], ["Si", 0.25, 0.0, 0.1646], ["Si", 0.0, 0.75, 0.1646], ["Si", 0.25, 0.5, 0.1646], ["Si", 0.5, 0.25, 0.1646], ["Si", 0.75, 0.0, 0.1646], ["Si", 0.5, 0.75, 0.1646], ["Si", 0.75, 0.5, 0.1646], ["Si", 0.125, 0.125, 0.1235], ["Si", 0.375, 0.375, 0.1235], ["Si", 0.125, 0.625, 0.1235], ["Si", 0.375, 0.875, 0.1235], ["Si", 0.625, 0.125, 0.1235], ["Si", 0.875, 0.375, 0.1235], ["Si", 0.625, 0.625, 0.1235], ["Si", 0.875, 0.875, 0.1235], ["Si", 0.995, 0.0029, 0.0818], ["Si", 0.256, 0.2487, 0.0823], ["Si", 0.0025, 0.4984, 0.0818], ["Si", 0.2503, 0.7499, 0.0816], ["Si", 0.5005, 0.0024, 0.0802], ["Si", 0.7499, 0.2496, 0.0795], ["Si", 0.5005, 0.497, 0.0804], ["Si", 0.7471, 0.754, 0.0837], ["Si", 0.135, 0.376, 0.0412], ["Si", 0.3864, 0.1372, 0.0378], ["Si", 0.1228, 0.8771, 0.0424], ["Si", 0.369, 0.6218, 0.0393], ["Si", 0.6247, 0.372, 0.0368], ["Si", 0.8707, 0.1199, 0.0363], ["Si", 0.6285, 0.8759, 0.0395], ["Si", 0.8733, 0.6295, 0.0446], ["Si", 0.0211, 0.2386, 0.0017], ["Si", 0.2298, 0.0254, 0.0047], ["Si", 0.9842, 0.7624, 0.0025], ["Si", 0.273, 0.4769, 0.9936], ["Si", 0.4857, 0.2751, 0.9827], ["Si", 0.7705, 0.9635, 0.9914], ["Si", 0.516, 0.7299, 0.002], ["Si", 0.7353, 0.5304, 0.001], ["Mg", 0.7099, 0.3924, 0.7763], ["O", 0.5471, 0.4179, 0.8031], ["Mg", 0.3463, 0.8639, 0.9262], ["Ga", 0.7365, 0.9313, 0.7901], ["O", 0.4342, 0.8506, 0.8738], ["O", 0.5922, 0.1975, 0.8577], ["O", 0.7274, 0.5701, 0.8304], ["O", 0.9276, 0.9356, 0.6224], ["Ga", 0.437, 0.54, 0.6453], ["O", 0.529, 0.2131, 0.7554], ["O", 0.7183, 0.3381, 0.7143], ["O", 0.642, 0.3242, 0.5896], ["O", 0.2699, 0.4587, 0.5109], ["Mg", 0.7837, 0.2216, 0.5745], ["Ga", 0.8281, 0.934, 0.5703], ["O", 0.6125, 0.625, 0.431], ["Ga", 0.6122, 0.3885, 0.5379], ["Ga", 0.9989, 0.5643, 0.5598], ["O", 0.0545, 0.2164, 0.6602], ["Ga", 0.0067, 0.0386, 0.8755], ["O", 0.731, 0.6928, 0.9032], ["O", 0.516, 0.6661, 0.6187], ["Ga", 0.135, 0.8154, 0.5415], ["Ga", 0.8692, 0.2588, 0.6954], ["Ga", 0.7165, 0.4646, 0.671], ["O", 0.0317, 0.6539, 0.608], ["Mg", 0.5377, 0.9154, 0.5632], ["O", 0.8676, 0.4996, 0.5349], ["Ga", 0.174, 0.5722, 0.4827], ["O", 0.8524, 0.0869, 0.6905], ["N", 0.9806, 0.2774, 0.7399], ["Mg", 0.6021, 0.1671, 0.4893], ["N", 0.7674, 0.7585, 0.468], ["O", 0.147, 0.3279, 0.8844], ["Ga", 0.5502, 0.5592, 0.8342], ["Ga", 0.6517, 0.7531, 0.6312], ["O", 0.1157, 0.049, 0.7219], ["Ga", 0.074, 0.5877, 0.8367], ["O", 0.4894, 0.0628, 0.4602], ["O", 0.4432, 0.055, 0.5442], ["Ga", 0.5416, 0.8485, 0.8321], ["O", 0.1204, 0.4661, 0.65], ["Ga", 0.3286, 0.1219, 0.5772], ["O", 0.3836, 0.3111, 0.8667], ["O", 0.4628, 0.5737, 0.884], ["O", 0.7355, 0.6374, 0.6693], ["N", 0.6694, 0.8835, 0.6728], ["O", 0.9803, 0.2545, 0.4983], ["O", 0.6207, 0.624, 0.9854], ["Mg", 0.2207, 0.1967, 0.8462], ["O", 0.2259, 0.7579, 0.8997], ["Ga", 0.0592, 0.7442, 0.9082], ["O", 0.3355, 0.5243, 0.5965], ["O", 0.2077, 0.493, 0.9497], ["O", 0.2281, 0.2087, 0.5399], ["Mg", 0.278, 0.4538, 0.8899], ["O", 0.5538, 0.1551, 0.6664], ["O", 0.1865, 0.8558, 0.6644], ["O", 0.6036, 0.2917, 0.9468], ["O", 0.291, 0.2365, 0.4571], ["Mg", 0.0189, 0.4988, 0.9456], ["Mg", 0.2276, 0.1425, 0.9333], ["O", 0.9658, 0.2087, 0.5867], ["O", 0.6968, 0.8225, 0.5817], ["Mg", 0.7956, 0.326, 0.9426], ["Ga", 0.5151, 0.9845, 0.6725], ["Mg", 0.8656, 0.1259, 0.4814], ["N", 0.3788, 0.8739, 0.4316], ["N", 0.8546, 0.3825, 0.4349], ["Ga", 0.9264, 0.1801, 0.7861], ["Ga", 0.3443, 0.7004, 0.861], ["N", 0.5413, 0.4138, 0.6655], ["O", 0.0925, 0.554, 0.7341], ["O", 0.0328, 0.1825, 0.8289], ["Ga", 0.7746, 0.7702, 0.7065], ["O", 0.9698, 0.3108, 0.9623], ["Ga", 0.7626, 0.2257, 0.8577], ["Ga", 0.2041, 0.4793, 0.6987], ["O", 0.4451, 0.4528, 0.4412], ["O", 0.1965, 0.8112, 0.7539], ["O", 0.7259, 0.1725, 0.4463], ["Mg", 0.7826, 0.8832, 0.8979], ["Ga", 0.9848, 0.444, 0.7597], ["Ga", 0.9557, 0.9784, 0.7226], ["O", 0.7412, 0.2882, 0.5179], ["Mg", 0.3284, 0.0857, 0.495], ["O", 0.1668, 0.0691, 0.8849], ["N", 0.8357, 0.3677, 0.8829], ["O", 0.9685, 0.8798, 0.8925], ["O", 0.4898, 0.2947, 0.5127], ["Ga", 0.4753, 0.2706, 0.8182], ["O", 0.4487, 0.931, 0.6238], ["Ga", 0.5529, 0.2812, 0.7068], ["Ga", 0.8692, 0.8725, 0.4896], ["O", 0.9854, 0.6914, 0.7977], ["Ga", 0.8183, 0.6501, 0.7917], ["O", 0.8769, 0.0152, 0.7721], ["O", 0.0358, 0.6891, 0.9632], ["Ga", 0.8185, 0.5606, 0.8835], ["Mg", 0.5719, 0.661, 0.9243], ["Ga", 0.7802, 0.0006, 0.6483], ["Ga", 0.8736, 0.3908, 0.4924], ["Ga", 0.128, 0.2208, 0.7116], ["Mg", 0.0474, 0.0794, 0.6209], ["Ga", 0.0188, 0.3509, 0.6259], ["O", 0.7095, 0.8712, 0.8407], ["O", 0.8139, 0.4959, 0.9607], ["O", 0.2378, 0.9167, 0.5123], ["O", 0.4004, 0.4001, 0.9845], ["O", 0.3002, 0.5998, 0.6725], ["Ga", 0.0588, 0.7226, 0.7464], ["Mg", 0.0161, 0.7938, 0.6474], ["Ga", 0.5241, 0.2789, 0.625], ["O", 0.2736, 0.98, 0.9609], ["Ga", 0.2853, 0.8875, 0.6204], ["O", 0.4795, 0.7788, 0.523], ["Ga", 0.3747, 0.367, 0.4802], ["O", 0.8857, 0.8662, 0.9879], ["Mg", 0.2813, 0.3807, 0.5654], ["O", 0.1266, 0.1123, 0.4237], ["O", 0.3567, 0.1478, 0.8052], ["O", 0.2411, 0.5755, 0.8424], ["Ga", 0.4462, 0.0669, 0.7654], ["O", 0.3937, 0.9902, 0.7154], ["O", 0.5695, 0.5457, 0.5326], ["O", 0.1313, 0.1385, 0.9863], ["O", 0.8308, 0.519, 0.7553], ["O", 0.0356, 0.5094, 0.4591], ["N", 0.9921, 0.5925, 0.8868], ["O", 0.024, 0.4378, 0.8137], ["O", 0.8563, 0.372, 0.6513], ["O", 0.4763, 0.6995, 0.8144], ["O", 0.8442, 0.0843, 0.8741], ["O", 0.7865, 0.0052, 0.5191], ["Mg", 0.6209, 0.6757, 0.496], ["N", 0.9483, 0.8085, 0.707], ["Ga", 0.5017, 0.2458, 0.9023], ["O", 0.4669, 0.7704, 0.9576], ["O", 0.3709, 0.2631, 0.6046], ["O", 0.5621, 0.9598, 0.7866], ["Ga", 0.0676, 0.2564, 0.5436], ["O", 0.7215, 0.9809, 0.9467], ["O", 0.1032, 0.6528, 0.5271], ["Ga", 0.2329, 0.9173, 0.7147], ["O", 0.4011, 0.1985, 0.9448], ["O", 0.7364, 0.0651, 0.5994], ["Ga", 0.1956, 0.6016, 0.6203], ["O", 0.2464, 0.76, 0.5861], ["O", 0.2541, 0.3284, 0.7162], ["O", 0.9493, 0.9828, 0.4542], ["Mg", 0.4426, 0.6392, 0.5625], ["Ga", 0.9974, 0.3387, 0.8612], ["O", 0.2088, 0.0285, 0.6019], ["O", 0.7819, 0.2492, 0.8019], ["O", 0.7421, 0.7761, 0.762], ["N", 0.2627, 0.6904, 0.458], ["O", 0.0877, 0.4098, 0.5739], ["Ga", 0.3529, 0.8145, 0.486], ["O", 0.966, 0.863, 0.5394]]}, "structure_after_r2scan": {"lattice_angstrom": [[10.88, 0.0, 0.0], [0.0, 10.88, 0.0], [0.0, 0.0, 33.047]], "sites_fractional": [["Si", 0.013, 0.015, 0.4108], ["Si", 0.2267, 0.2136, 0.4114], ["Si", 0.9687, 0.4687, 0.4162], ["Si", 0.2753, 0.7574, 0.4115], ["Si", 0.4683, 0.9845, 0.4173], ["Si", 0.7632, 0.2649, 0.4114], ["Si", 0.5151, 0.5222, 0.4066], ["Si", 0.7258, 0.7257, 0.4185], ["Si", 0.122, 0.3719, 0.3745], ["Si", 0.3723, 0.1178, 0.3696], ["Si", 0.1217, 0.8649, 0.373], ["Si", 0.3779, 0.6292, 0.3658], ["Si", 0.6243, 0.3729, 0.3699], ["Si", 0.8776, 0.1297, 0.3692], ["Si", 0.6253, 0.8799, 0.3768], ["Si", 0.8709, 0.6215, 0.3749], ["Si", 0.0035, 0.2521, 0.329], ["Si", 0.2446, 0.9936, 0.3299], ["Si", 0.9952, 0.7453, 0.3311], ["Si", 0.2471, 0.4969, 0.3304], ["Si", 0.4972, 0.2479, 0.3297], ["Si", 0.7486, 0.9991, 0.3313], ["Si", 0.5067, 0.7587, 0.3295], ["Si", 0.751, 0.4994, 0.33], ["Si", 0.125, 0.125, 0.2881], ["Si", 0.375, 0.375, 0.2881], ["Si", 0.125, 0.625, 0.2881], ["Si", 0.375, 0.875, 0.2881], ["Si", 0.625, 0.125, 0.2881], ["Si", 0.875, 0.375, 0.2881], ["Si", 0.625, 0.625, 0.2881], ["Si", 0.875, 0.875, 0.2881], ["Si", 0.0, 0.0, 0.2469], ["Si", 0.25, 0.25, 0.2469], ["Si", 0.0, 0.5, 0.2469], ["Si", 0.25, 0.75, 0.2469], ["Si", 0.5, 0.0, 0.2469], ["Si", 0.75, 0.25, 0.2469], ["Si", 0.5, 0.5, 0.2469], ["Si", 0.75, 0.75, 0.2469], ["Si", 0.125, 0.375, 0.2058], ["Si", 0.375, 0.125, 0.2058], ["Si", 0.125, 0.875, 0.2058], ["Si", 0.375, 0.625, 0.2058], ["Si", 0.625, 0.375, 0.2058], ["Si", 0.875, 0.125, 0.2058], ["Si", 0.625, 0.875, 0.2058], ["Si", 0.875, 0.625, 0.2058], ["Si", 0.0, 0.25, 0.1646], ["Si", 0.25, 0.0, 0.1646], ["Si", 0.0, 0.75, 0.1646], ["Si", 0.25, 0.5, 0.1646], ["Si", 0.5, 0.25, 0.1646], ["Si", 0.75, 0.0, 0.1646], ["Si", 0.5, 0.75, 0.1646], ["Si", 0.75, 0.5, 0.1646], ["Si", 0.125, 0.125, 0.1235], ["Si", 0.375, 0.375, 0.1235], ["Si", 0.125, 0.625, 0.1235], ["Si", 0.375, 0.875, 0.1235], ["Si", 0.625, 0.125, 0.1235], ["Si", 0.875, 0.375, 0.1235], ["Si", 0.625, 0.625, 0.1235], ["Si", 0.875, 0.875, 0.1235], ["Si", 0.9942, 0.0028, 0.0822], ["Si", 0.2551, 0.249, 0.0825], ["Si", 0.0024, 0.4987, 0.0822], ["Si", 0.2501, 0.7495, 0.0821], ["Si", 0.4998, 0.0025, 0.0807], ["Si", 0.7498, 0.2495, 0.0798], ["Si", 0.4997, 0.4971, 0.0806], ["Si", 0.7465, 0.7542, 0.0839], ["Si", 0.1324, 0.3757, 0.0413], ["Si", 0.384, 0.135, 0.0384], ["Si", 0.1206, 0.8751, 0.0432], ["Si", 0.3671, 0.621, 0.0394], ["Si", 0.6252, 0.3723, 0.0371], ["Si", 0.8693, 0.1198, 0.0367], ["Si", 0.6267, 0.8761, 0.0399], ["Si", 0.8735, 0.6297, 0.0451], ["Si", 0.0196, 0.2373, 0.0021], ["Si", 0.2269, 0.0232, 0.0066], ["Si", 0.9808, 0.7645, 0.0034], ["Si", 0.2709, 0.4757, 0.9944], ["Si", 0.4855, 0.2742, 0.9861], ["Si", 0.7683, 0.9651, 0.9929], ["Si", 0.5155, 0.7288, 0.0031], ["Si", 0.736, 0.531, 0.0021], ["Mg", 0.6936, 0.3829, 0.7741], ["O", 0.5409, 0.4231, 0.8053], ["Mg", 0.3438, 0.8592, 0.928], ["Ga", 0.727, 0.9338, 0.7906], ["O", 0.4191, 0.8617, 0.873], ["O", 0.5858, 0.2033, 0.8596], ["O", 0.7203, 0.5817, 0.833], ["O", 0.9188, 0.9332, 0.6222], ["Ga", 0.4281, 0.542, 0.644], ["O", 0.5262, 0.2212, 0.7539], ["O", 0.7108, 0.3395, 0.7121], ["O", 0.6347, 0.3268, 0.5887], ["O", 0.2686, 0.4577, 0.5104], ["Mg", 0.7829, 0.231, 0.577], ["Ga", 0.8178, 0.9374, 0.5694], ["O", 0.6095, 0.6242, 0.4293], ["Ga", 0.6099, 0.3832, 0.5358], ["Ga", 0.9922, 0.5618, 0.5599], ["O", 0.0502, 0.2151, 0.6604], ["Ga", 0.9995, 0.0445, 0.8778], ["O", 0.7282, 0.6972, 0.9056], ["O", 0.511, 0.6645, 0.6166], ["Ga", 0.1247, 0.8151, 0.5413], ["Ga", 0.8603, 0.2582, 0.6947], ["Ga", 0.7088, 0.4639, 0.6683], ["O", 0.0198, 0.6504, 0.6081], ["Mg", 0.5233, 0.907, 0.5628], ["O", 0.8625, 0.4931, 0.5357], ["Ga", 0.1679, 0.5689, 0.483], ["O", 0.845, 0.0867, 0.6901], ["N", 0.9697, 0.2789, 0.7396], ["Mg", 0.5981, 0.1514, 0.4917], ["N", 0.762, 0.7566, 0.4672], ["O", 0.1401, 0.3425, 0.881], ["Ga", 0.5463, 0.5673, 0.8352], ["Ga", 0.6444, 0.7537, 0.6307], ["O", 0.1066, 0.0511, 0.7238], ["Ga", 0.0675, 0.5907, 0.8365], ["O", 0.4826, 0.0538, 0.461], ["O", 0.4374, 0.0523, 0.5442], ["Ga", 0.5322, 0.858, 0.8332], ["O", 0.1146, 0.4647, 0.6489], ["Ga", 0.322, 0.1209, 0.5767], ["O", 0.3796, 0.3181, 0.8712], ["O", 0.4579, 0.581, 0.8846], ["O", 0.7275, 0.6378, 0.6688], ["N", 0.6611, 0.8837, 0.6722], ["O", 0.9772, 0.2508, 0.4977], ["O", 0.6197, 0.6224, 0.9866], ["Mg", 0.2105, 0.205, 0.8473], ["O", 0.2211, 0.7563, 0.9012], ["Ga", 0.0536, 0.7467, 0.9092], ["O", 0.3277, 0.5258, 0.5952], ["O", 0.2044, 0.494, 0.9506], ["O", 0.2242, 0.2059, 0.5385], ["Mg", 0.2715, 0.4621, 0.8911], ["O", 0.5446, 0.1553, 0.6645], ["O", 0.1742, 0.862, 0.6655], ["O", 0.6027, 0.2967, 0.9485], ["O", 0.2884, 0.2353, 0.4563], ["Mg", 0.0157, 0.5011, 0.9471], ["Mg", 0.2331, 0.1345, 0.9359], ["O", 0.9642, 0.2066, 0.5865], ["O", 0.6866, 0.8265, 0.5814], ["Mg", 0.7932, 0.3265, 0.9435], ["Ga", 0.506, 0.9844, 0.6728], ["Mg", 0.8572, 0.1271, 0.4818], ["N", 0.3718, 0.869, 0.4305], ["N", 0.8496, 0.3789, 0.4345], ["Ga", 0.9181, 0.1811, 0.7862], ["Ga", 0.3373, 0.7065, 0.8606], ["N", 0.5324, 0.4145, 0.6636], ["O", 0.0777, 0.5551, 0.7322], ["O", 0.0243, 0.1851, 0.8289], ["Ga", 0.7641, 0.7715, 0.7068], ["O", 0.9678, 0.3074, 0.9621], ["Ga", 0.7556, 0.2299, 0.8586], ["Ga", 0.1946, 0.482, 0.6981], ["O", 0.4404, 0.4599, 0.4424], ["O", 0.1863, 0.8104, 0.7536], ["O", 0.7165, 0.1714, 0.4467], ["Mg", 0.7771, 0.8868, 0.8998], ["Ga", 0.9715, 0.4457, 0.7593], ["Ga", 0.9469, 0.9789, 0.7229], ["O", 0.7414, 0.2824, 0.5185], ["Mg", 0.3214, 0.0828, 0.4947], ["O", 0.1587, 0.0797, 0.8869], ["N", 0.8287, 0.3728, 0.883], ["O", 0.9643, 0.8841, 0.8932], ["O", 0.4885, 0.2889, 0.5109], ["Ga", 0.4671, 0.2804, 0.8229], ["O", 0.4379, 0.9283, 0.6244], ["Ga", 0.5442, 0.2823, 0.7042], ["Ga", 0.8602, 0.8734, 0.4887], ["O", 0.9753, 0.692, 0.7972], ["Ga", 0.808, 0.6503, 0.7918], ["O", 0.867, 0.017, 0.7721], ["O", 0.0317, 0.6909, 0.9637], ["Ga", 0.8143, 0.5652, 0.8851], ["Mg", 0.5703, 0.6572, 0.9264], ["Ga", 0.7723, 0.0007, 0.6478], ["Ga", 0.8715, 0.3879, 0.4921], ["Ga", 0.119, 0.2223, 0.7124], ["Mg", 0.0394, 0.0766, 0.6218], ["Ga", 0.015, 0.3477, 0.6255], ["O", 0.7001, 0.8797, 0.8421], ["O", 0.8135, 0.4973, 0.9611], ["O", 0.2313, 0.9135, 0.5122], ["O", 0.3966, 0.3983, 0.9844], ["O", 0.2907, 0.6017, 0.6712], ["Ga", 0.0477, 0.7237, 0.746], ["Mg", 0.0053, 0.7915, 0.6477], ["Ga", 0.5162, 0.2795, 0.6234], ["O", 0.2706, 0.9749, 0.9627], ["Ga", 0.2735, 0.8893, 0.6216], ["O", 0.4701, 0.772, 0.5223], ["Ga", 0.3728, 0.3645, 0.4795], ["O", 0.8829, 0.8671, 0.9878], ["Mg", 0.2745, 0.3804, 0.5646], ["O", 0.1234, 0.11, 0.4239], ["O", 0.3522, 0.1609, 0.8063], ["O", 0.2348, 0.5826, 0.8413], ["Ga", 0.4408, 0.0791, 0.7661], ["O", 0.385, 0.9964, 0.7166], ["O", 0.5687, 0.5408, 0.5304], ["O", 0.1301, 0.1365, 0.9874], ["O", 0.8153, 0.5164, 0.7569], ["O", 0.0284, 0.5023, 0.4608], ["N", 0.9874, 0.5965, 0.8869], ["O", 0.0147, 0.4428, 0.8127], ["O", 0.8487, 0.3665, 0.6487], ["O", 0.4705, 0.7068, 0.8153], ["O", 0.8385, 0.0919, 0.877], ["O", 0.7728, 0.0035, 0.5175], ["Mg", 0.6137, 0.6727, 0.4938], ["N", 0.9374, 0.8097, 0.7075], ["Ga", 0.4995, 0.2503, 0.9056], ["O", 0.4667, 0.7687, 0.9583], ["O", 0.3634, 0.2642, 0.6029], ["O", 0.5537, 0.9679, 0.7874], ["Ga", 0.0639, 0.2535, 0.543], ["O", 0.717, 0.9834, 0.9482], ["O", 0.0976, 0.6506, 0.5275], ["Ga", 0.2252, 0.9212, 0.716], ["O", 0.4035, 0.1929, 0.9472], ["O", 0.7359, 0.0707, 0.5991], ["Ga", 0.187, 0.6029, 0.6191], ["O", 0.2282, 0.7631, 0.5877], ["O", 0.244, 0.3317, 0.7162], ["O", 0.9431, 0.9841, 0.4542], ["Mg", 0.4423, 0.6296, 0.5606], ["Ga", 0.9883, 0.3451, 0.8604], ["O", 0.2013, 0.0308, 0.6019], ["O", 0.7733, 0.2491, 0.8024], ["O", 0.7316, 0.778, 0.7625], ["N", 0.2495, 0.6892, 0.457], ["O", 0.0843, 0.4073, 0.5729], ["Ga", 0.3437, 0.8102, 0.4851], ["O", 0.9571, 0.866, 0.5384]]}, "definitions": "The barrier for holes is the channel's valence edge less the insulator's, and that for electrons is the insulator's conduction edge less the channel's. By our own rule, the glass's valence edge passes over one filled level for every 20 anions, which in oxides usually puts it 0.2 to 0.7 eV under the highest, and with nitrogen can put it further. Its conduction edge passes over up to as many empty levels that are spread over fewer than ten atoms.", "run_times": ["r²SCAN and HSE06 on the channel's crystal in our DFT code (8 atoms): 26 s on 16 vCPUs (Intel Xeon).", "melt, quench and vibrations of the glass with PET-MAD, 6 runs (128 atoms): 2,929 to 4,520 s each on 4 vCPUs (AMD EPYC).", "r²SCAN relaxation of the glass in our DFT code, 6 runs (128 atoms): 107 to 373 s each on 16 vCPUs (AMD EPYC, Intel Xeon).", "levels of the glass in our DFT code, once with HSE06 and twice with dielectric-dependent PBE0, 6 runs (128 atoms): 424 to 734 s each on 16 vCPUs (AMD EPYC, Intel Xeon).", "melt and quench of the insulator on the channel with PET-MAD, 10 runs (247 atoms): 825 to 1,395 s each on 16 vCPUs (AMD EPYC, Intel Xeon).", "r²SCAN relaxation of the stack in our DFT code, 10 runs (247 atoms): 130 to 752 s each on 16 vCPUs (AMD EPYC, Intel Xeon)."]}